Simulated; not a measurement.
{"formula": "Ga2Se5", "space_group": "C2/m", "property": "point defect", "of": {"defect": "Ga vacancy"}, "method": {"name": "r²SCAN+rVV10 supercell at one k-point, searched from several starting structures in PBEsol, corrected for its size, and set against HSE06's band edges", "program": "VASP 6.6.1, with our DFT code for the band edges and the permittivity, and pydefect 0.10.1 for the correction", "known_error": "This sort of defect wasn't checked systematically, but donors' levels deeper than 0.1 eV were 0.4 eV from measured ones on average, and anion vacancies' 0.6 eV; formation energies were 0.5 eV off for Schottky and Frenkel pairs, nearly all in halides, and a like calculation of neutral oxygen vacancies was 0.8 eV off."}, "notes": ["Only the nearest neighbours are listed, so longer bonds may be left out.", "The remaining notes are on the crystal's structure and ground state.", "The gap in r²SCAN+rVV10 is typically 20 to 30% too narrow, by our tests."], "caution": "Some of these results are doubtful; see the notes after them.", "structure": {"cell": {"a": 12.459, "b": 3.781, "c": 9.109, "beta": 125.78}, "sites": [["Ga", "4i", 0.3789, 0, 0.6026], ["Se", "2a", 0, 0, 0], ["Se", "4i", 0.1797, 0, 0.6031], ["Se", "4i", 0.4145, 0, 0.115]], "relaxed_in": "r²SCAN+rVV10", "starting_structure": "a calculated one from the Open Quantum Materials Database"}, "values": {"host_band_gap_eV": 1.86, "stable_charges": null, "transition_levels": [{"charges": "-2/-3", "above_valence_band_eV": null, "below_conduction_band_eV": null}], "formation_energy_with_fermi_level_at_valence_band_top_eV": {"-2": null, "-3": 3.14}, "formation_energy_with_fermi_level_in_mid_gap_eV": null, "growth_for_these_energies": {"favours_the_defect": "most", "chemical_potentials_from_elements_at_0_K_eV": {"Ga": -1.74}, "in_equilibrium_with": ["the phases into which the crystal would decompose, in its place", "elemental Se", "solid Ga₂Se₃ from the Materials Project"]}}, "ground_state": {"method": "r²SCAN+rVV10", "program": "our DFT code", "energy_above_hull_meV_per_atom": 33, "magnetic_order": "none"}, "notes_on_the_results": {"notes": ["By its imaginary polar vibration the perfect crystal would distort at 0 K, and these numbers are for the undistorted form.", "Charges from +3 to −3 were calculated, in a supercell of 56 atoms whose images lie 11.8 Å apart. There, at one mean-value k-point, away from Γ, VASP relaxed 25 defect structures with PBEsol, and then, with r²SCAN+rVV10, the best at each charge that the defect held. A relaxation stops, often at its first step in the second functional, once it is predicted to gain under 4 meV more in the first or 8 meV in the second, and that gain is counted. One that runs out of steps may have up to 50 meV left. The size correction (after Kumagai and Oba) uses a static permittivity taken as 7 to over 200 by axis. In our DFT code's perturbation theory with r²SCAN a polar vibration is imaginary, at 71i cm⁻¹, so the crystal has no static permittivity of its own, and that vibration is taken as real and very soft.", "Aligned by the mean electrostatic potential, HSE06's valence-band top lies 0.25 eV below r²SCAN+rVV10's, and its conduction-band bottom 0.22 eV above r²SCAN+rVV10's, whose gap is 1.39 eV with the supercell's settings. Unless it is said below, a deep level stays put while those edges move, so its depth changes by that edge's shift.", "The charges' crossing (+2/−1) lies 0.52 eV above the valence-band top. The level (−2/−3) isn't settled: at a charge of −2, its hole might trap itself in so polar a crystal, and no distortion that would trap it was calculated. At a charge of +2 the hole has a wide orbital made of the band's own states, so that hole's energy is counted from the valence-band top, and moves with it from r²SCAN to HSE06.", "At a charge of +2, with one unpaired electron and 35% of the atoms' spin on four Se, one Se atom nearby moves 2.2 Å, into the empty site, and then has 2 Se at 2.40 Å. At a charge of −1, one Se atom nearby moves 1.5 Å towards the site, and then has 2 Se at 2.40 to 2.45 Å. At a charge of −3, its 4 nearest Se (at first 2.34 to 2.49 Å away) move by up to 0.4 Å outwards and 0.1 Å inwards. At a charge of 0 the defect has the localised hole. It is shared by two Se, which close from 3.51 to 3.27 Å and hold 26% and 23% of its orbital. Eight other bonds of 2.65 to 2.69 Å, each between two Se, lengthen by between 0.29 and 0.39 Å.", "At a charge of +3 it or the atoms near it can rearrange, but the best such structure that was found misses being stable by 0.19 eV where it comes nearest: one Se atom nearby moves 2.3 Å, into the empty site, and then has 3 Se at 2.45 to 2.50 Å.", "These energies put the crystal 33 meV per atom above its competing phases of other formulas, so it is taken as level with them, which narrows the chemical potentials' range or fixes them.", "The following capture's numbers are only for information, and aren't settled, since the energy of one of its two charges isn't. At a charge of 0 the defect can capture an electron from the conduction-band bottom, which frees 1.13 eV. Its luminescence isn't settled, since with the atoms held the charge of −1 came out below its relaxed state, so these numbers are only for information. The relaxation is −0.09 eV within the cell, and 0.06 eV with the correction for its size, which would put the emission's peak at 1.07 eV. This capture is at the level (0/−1), 0.73 eV above the valence-band top and 1.13 eV below the conduction-band bottom. That isn't among the levels above, since the state at a charge of −1 misses being stable by 0.01 eV where it comes nearest. In that state, one Se atom nearby moves 1.5 Å towards the site, and then has 2 Se at 2.40 to 2.45 Å.", "These further numbers aren't settled. A state at a charge of −2 isn't counted, since a carrier might trap itself more deeply. If it is counted, then by r²SCAN+rVV10's own states, at +3, +2, +1, 0, −1, −2 and −3, without the trapped one, (0/−2) lies 0.66 eV above the valence-band top, and (−2/−3) lies 0.80 eV above the valence-band top.", "The charge +1 may be stable, since it gives way only to a state with a further hole in a wide orbital, which so small a cell favours. So its energy and levels aren't settled. At a charge of −1 the search missed a lower structure, that of the next charge, so its energy and levels aren't settled. That charge may be the lowest in mid-gap, so the energy there isn't settled. Two or more of the vacancy's holes can bond the anions around it in many ways, and the search began from few of those. In our tests on cations' vacancies a wider one lowered some states by over 1 eV, and changed the stable charges of 25 of 38, mostly by adding a positive one low in the gap. So at the charges that hold that many holes the energy may be too high, and a stable charge or a level may be missing or wrong. Whether a charge more positive than −2 is stable isn't known, since that turns on an energy that this method can't give.", "These numbers aren't settled, and are only for information. The charges that came out stable are +2, 0 and −3. With the Fermi level at the valence-band top, the formation energy came out at 0.36 eV at a charge of +3, 0.17 eV at +2, 0.84 eV at +1, 1.00 eV at 0, 1.73 eV at −1 and 3.07 eV or less at −2. A bound isn't a run's energy, but that of the next charge with a weakly bound carrier added. A localised carrier's energy is from an orbital of the distorted cell without it, and moves with its band edge from r²SCAN to HSE06. Counted from the valence-band top, the runs put the level (+2/0) at 0.42 eV and the level (0/−3) at 0.71 eV. In mid-gap the formation energy came out at 0.36 eV.", "With the Fermi level less than 0.81 eV below the conduction-band bottom its energy is below zero, so it would form until it had pushed the Fermi level back.", "The remaining notes are on the crystal's structure and ground state.", "An estimate puts this formula's other structure higher. It rests on a stored DFT result in our DFT code's r²SCAN+D4, shifted by a fit to the scale of our DFT code's r²SCAN+rVV10. Only the shift depends on a structure that a learned potential relaxed."]}, "run_times": {"this_property": ["Our DFT code, r²SCAN single point, 2 runs (7 atoms): 4 s (60 k-points) and 11 s (225 k-points) on 4 vCPUs.", "Our DFT code, r²SCAN single point with band energies, 4 runs (7 atoms): from 5 s (60 k-points, bands at 30 k-points) to 13 s (60 k-points, bands at 35 k-points) on 4 vCPUs, summing to 42 s.", "Our DFT code, HSE06 single point with band energies (7 atoms, 108 k-points, bands at 9 k-points): 2.7 min on 16 vCPUs (AMD EPYC).", "Our DFT code, r²SCAN DFPT Γ-point phonons, permittivity and Born charges with their ground state (7 atoms, 108 k-points, further k-points of its own for the field's response): 49 s on 16 vCPUs (AMD EPYC).", "pydefect, finite-size charge corrections, 40 runs: 2 to 5 s each on 4 vCPUs, summing to 2.2 min.", "Its runs, timed or not, include those on the perfect crystal, and any on an element, but not those behind its hull of competing phases."]}}